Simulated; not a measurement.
{"series": "Core levels of the products of the adsorption of SiMe3Cl on amorphous Al₂O₃", "what_changes": "how the surface is ended", "about": "These values are gathered from the members' own records, and the series may have further members that aren't given here. A pair of members is compared in the methods that have both. The methods disagree on it if two put it in opposite orders, each by more than any stated margin, and it's otherwise too close to tell if one is within that margin. Signs are counted likewise. A percentage is null where the mean size is within the margin. Agreement between methods doesn't show that they're right.", "quantities": [{"quantity": "Si 2p3/2 binding energy from the clean face's vacuum level, in eV", "methods_and_checks": ["Plane-wave PAW DFT in VASP 6.6.1, as the difference of total energies with and without a core hole, corrected on a surface for the hole's periodic images. Each functional takes the same structure, which r²SCAN+rVV10 in our DFT code relaxed, mostly from a learned potential's proposal. Each element's binding energies are tied to one measured line, so the functionals' agreement on their size shows little, and it's their changes between members that test them. The runs have a frozen core, and on our test molecules r²SCAN's 2p shifts of Al, Si, P and S were on average 6 to 7% larger than all-electron PySCF's, by up to 0.6 eV, and some metals' were off by as large a share or more. A small shift whose initial- and final-state parts nearly cancel can be off by a larger one. A member with unlike atoms of an element gives the sort that its note names. Unless the quantity names an element, that atom can be of another element from one member to the next, as the one that binds comes first. Outside metals each face has its own zero, its vacuum level, so a change of binding energy between faces includes that of their potentials, and spectra wouldn't show it as it stands. Members can differ in their site and coverage, and their own records have the known errors."], "members": [{"member": "bare amorphous Al₂O₃", "note": "2p3/2 of Si in C3H9Si, bonded to 3 C, and to O of the surface; its sort is unchecked against measurements", "r²SCAN": 106.65, "HSE06": 106.68, "PBEsol": 106.58}, {"member": "amorphous Al₂O₃ with 7.2 OH per nm²", "note": "2p3/2 of Si in C3H9Si, bonded to 3 C, and to O of the surface; its sort is unchecked against measurements", "r²SCAN": 105.68, "HSE06": 105.7, "PBEsol": 105.62}], "agreement": {"margin": 0.1, "all methods": {"on_each_member's_sign": {"agree": 2, "disagree": 0}, "on_each_pair's_order": {"agree": 1, "disagree": 0}}, "HSE06 against r²SCAN": {"on_each_member's_sign": {"agree": 2, "disagree": 0}, "on_each_pair's_order": {"agree": 1, "disagree": 0}, "mean_difference": 0.025, "mean_absolute_difference_as_percent_of_the_mean_size": 0.0, "mean_absolute_difference_in_changes_between_members_as_percent_of_their_mean_size": 1.0}, "PBEsol against r²SCAN": {"on_each_member's_sign": {"agree": 2, "disagree": 0}, "on_each_pair's_order": {"agree": 1, "disagree": 0}, "mean_difference": -0.065, "mean_absolute_difference_as_percent_of_the_mean_size": 0.1, "mean_absolute_difference_in_changes_between_members_as_percent_of_their_mean_size": 1.0}}}, {"quantity": "shift from free SiMe3Cl's Si bonded to 3 C and Cl, in eV", "methods_and_checks": ["Plane-wave PAW DFT in VASP 6.6.1, as the difference of total energies with and without a core hole, corrected on a surface for the hole's periodic images. Each functional takes the same structure, which r²SCAN+rVV10 in our DFT code relaxed, mostly from a learned potential's proposal. Each element's binding energies are tied to one measured line, so the functionals' agreement on their size shows little, and it's their changes between members that test them. The runs have a frozen core, and on our test molecules r²SCAN's 2p shifts of Al, Si, P and S were on average 6 to 7% larger than all-electron PySCF's, by up to 0.6 eV, and some metals' were off by as large a share or more. A small shift whose initial- and final-state parts nearly cancel can be off by a larger one. A member with unlike atoms of an element gives the sort that its note names. Unless the quantity names an element, that atom can be of another element from one member to the next, as the one that binds comes first. Outside metals each face has its own zero, its vacuum level, so a change of binding energy between faces includes that of their potentials, and spectra wouldn't show it as it stands. Members can differ in their site and coverage, and their own records have the known errors."], "members": [{"member": "bare amorphous Al₂O₃", "note": "2p3/2 of Si in C3H9Si, bonded to 3 C, and to O of the surface; counted from free SiMe3Cl's Si bonded to 3 C and Cl; its sort is unchecked against measurements", "r²SCAN": -0.26, "HSE06": -0.27, "PBEsol": -0.32}, {"member": "amorphous Al₂O₃ with 7.2 OH per nm²", "note": "2p3/2 of Si in C3H9Si, bonded to 3 C, and to O of the surface; counted from free SiMe3Cl's Si bonded to 3 C and Cl; its sort is unchecked against measurements", "r²SCAN": -1.24, "HSE06": -1.25, "PBEsol": -1.27}], "agreement": {"margin": 0.1, "all methods": {"on_each_member's_sign": {"agree": 2, "disagree": 0}, "on_each_pair's_order": {"agree": 1, "disagree": 0}}, "HSE06 against r²SCAN": {"on_each_member's_sign": {"agree": 2, "disagree": 0}, "on_each_pair's_order": {"agree": 1, "disagree": 0}, "mean_difference": -0.01, "mean_absolute_difference_as_percent_of_the_mean_size": 1.3, "mean_absolute_difference_in_changes_between_members_as_percent_of_their_mean_size": 0.0}, "PBEsol against r²SCAN": {"on_each_member's_sign": {"agree": 2, "disagree": 0}, "on_each_pair's_order": {"agree": 1, "disagree": 0}, "mean_difference": -0.045, "mean_absolute_difference_as_percent_of_the_mean_size": 6.0, "mean_absolute_difference_in_changes_between_members_as_percent_of_their_mean_size": 3.1}}}, {"quantity": "Cl 2p3/2 binding energy from the clean face's vacuum level, in eV", "methods_and_checks": ["Plane-wave PAW DFT in VASP 6.6.1, as the difference of total energies with and without a core hole, corrected on a surface for the hole's periodic images. Each functional takes the same structure, which r²SCAN+rVV10 in our DFT code relaxed, mostly from a learned potential's proposal. Each element's binding energies are tied to one measured line, so the functionals' agreement on their size shows little, and it's their changes between members that test them. The runs have a frozen core, and on our test molecules r²SCAN's 2p shifts of Al, Si, P and S were on average 6 to 7% larger than all-electron PySCF's, by up to 0.6 eV, and some metals' were off by as large a share or more. A small shift whose initial- and final-state parts nearly cancel can be off by a larger one. A member with unlike atoms of an element gives the sort that its note names. Unless the quantity names an element, that atom can be of another element from one member to the next, as the one that binds comes first. Outside metals each face has its own zero, its vacuum level, so a change of binding energy between faces includes that of their potentials, and spectra wouldn't show it as it stands. Members can differ in their site and coverage, and their own records have the known errors."], "members": [{"member": "bare amorphous Al₂O₃", "note": "2p3/2 of Cl, bonded to Al of the surface; its sort is unchecked against measurements", "r²SCAN": 204.41, "HSE06": 204.4, "PBEsol": 204.41}, {"member": "amorphous Al₂O₃ with 7.2 OH per nm²", "note": "2p3/2 of Cl (which has no bond to the surface); its sort is unchecked against measurements", "r²SCAN": 203.17, "HSE06": 203.11, "PBEsol": 203.23}], "agreement": {"margin": 0.1, "all methods": {"on_each_member's_sign": {"agree": 2, "disagree": 0}, "on_each_pair's_order": {"agree": 1, "disagree": 0}}, "HSE06 against r²SCAN": {"on_each_member's_sign": {"agree": 2, "disagree": 0}, "on_each_pair's_order": {"agree": 1, "disagree": 0}, "mean_difference": -0.035, "mean_absolute_difference_as_percent_of_the_mean_size": 0.0, "mean_absolute_difference_in_changes_between_members_as_percent_of_their_mean_size": 4.0}, "PBEsol against r²SCAN": {"on_each_member's_sign": {"agree": 2, "disagree": 0}, "on_each_pair's_order": {"agree": 1, "disagree": 0}, "mean_difference": 0.03, "mean_absolute_difference_as_percent_of_the_mean_size": 0.0, "mean_absolute_difference_in_changes_between_members_as_percent_of_their_mean_size": 4.8}}}, {"quantity": "shift from free SiMe3Cl's Cl bonded to Si, in eV", "methods_and_checks": ["Plane-wave PAW DFT in VASP 6.6.1, as the difference of total energies with and without a core hole, corrected on a surface for the hole's periodic images. Each functional takes the same structure, which r²SCAN+rVV10 in our DFT code relaxed, mostly from a learned potential's proposal. Each element's binding energies are tied to one measured line, so the functionals' agreement on their size shows little, and it's their changes between members that test them. The runs have a frozen core, and on our test molecules r²SCAN's 2p shifts of Al, Si, P and S were on average 6 to 7% larger than all-electron PySCF's, by up to 0.6 eV, and some metals' were off by as large a share or more. A small shift whose initial- and final-state parts nearly cancel can be off by a larger one. A member with unlike atoms of an element gives the sort that its note names. Unless the quantity names an element, that atom can be of another element from one member to the next, as the one that binds comes first. Outside metals each face has its own zero, its vacuum level, so a change of binding energy between faces includes that of their potentials, and spectra wouldn't show it as it stands. Members can differ in their site and coverage, and their own records have the known errors."], "members": [{"member": "bare amorphous Al₂O₃", "note": "2p3/2 of Cl, bonded to Al of the surface; counted from free SiMe3Cl's Cl bonded to Si; its sort is unchecked against measurements", "r²SCAN": -0.91, "HSE06": -0.9, "PBEsol": -0.91}, {"member": "amorphous Al₂O₃ with 7.2 OH per nm²", "note": "2p3/2 of Cl (which has no bond to the surface); counted from free SiMe3Cl's Cl bonded to Si; its sort is unchecked against measurements", "r²SCAN": -2.15, "HSE06": -2.19, "PBEsol": -2.1}], "agreement": {"margin": 0.1, "all methods": {"on_each_member's_sign": {"agree": 2, "disagree": 0}, "on_each_pair's_order": {"agree": 1, "disagree": 0}}, "HSE06 against r²SCAN": {"on_each_member's_sign": {"agree": 2, "disagree": 0}, "on_each_pair's_order": {"agree": 1, "disagree": 0}, "mean_difference": -0.015, "mean_absolute_difference_as_percent_of_the_mean_size": 1.6, "mean_absolute_difference_in_changes_between_members_as_percent_of_their_mean_size": 4.0}, "PBEsol against r²SCAN": {"on_each_member's_sign": {"agree": 2, "disagree": 0}, "on_each_pair's_order": {"agree": 1, "disagree": 0}, "mean_difference": 0.025, "mean_absolute_difference_as_percent_of_the_mean_size": 1.6, "mean_absolute_difference_in_changes_between_members_as_percent_of_their_mean_size": 4.0}}}, {"quantity": "C 1s binding energy from the clean face's vacuum level, in eV", "methods_and_checks": ["Plane-wave PAW DFT in VASP 6.6.1, as the difference of total energies with and without a core hole, corrected on a surface for the hole's periodic images. Each functional takes the same structure, which r²SCAN+rVV10 in our DFT code relaxed, mostly from a learned potential's proposal. Each element's binding energies are tied to one measured line, so the functionals' agreement on their size shows little, and it's their changes between members that test them. The runs have a frozen core, and on our test molecules r²SCAN's 2p shifts of Al, Si, P and S were on average 6 to 7% larger than all-electron PySCF's, by up to 0.6 eV, and some metals' were off by as large a share or more. A small shift whose initial- and final-state parts nearly cancel can be off by a larger one. A member with unlike atoms of an element gives the sort that its note names. Unless the quantity names an element, that atom can be of another element from one member to the next, as the one that binds comes first. Outside metals each face has its own zero, its vacuum level, so a change of binding energy between faces includes that of their potentials, and spectra wouldn't show it as it stands. Members can differ in their site and coverage, and their own records have the known errors."], "members": [{"member": "bare amorphous Al₂O₃", "note": "1s of C in C3H9Si, bonded to 3 H and Si; its sort is unchecked against measurements", "r²SCAN": 289.63, "HSE06": 289.67, "PBEsol": 289.64}, {"member": "amorphous Al₂O₃ with 7.2 OH per nm²", "note": "1s of C in C3H9Si, bonded to 3 H and Si; its sort is unchecked against measurements", "r²SCAN": 289.16, "HSE06": 289.19, "PBEsol": 289.17}], "agreement": {"margin": 0.1, "all methods": {"on_each_member's_sign": {"agree": 2, "disagree": 0}, "on_each_pair's_order": {"agree": 1, "disagree": 0}}, "HSE06 against r²SCAN": {"on_each_member's_sign": {"agree": 2, "disagree": 0}, "on_each_pair's_order": {"agree": 1, "disagree": 0}, "mean_difference": 0.035, "mean_absolute_difference_as_percent_of_the_mean_size": 0.0, "mean_absolute_difference_in_changes_between_members_as_percent_of_their_mean_size": 2.1}, "PBEsol against r²SCAN": {"on_each_member's_sign": {"agree": 2, "disagree": 0}, "on_each_pair's_order": {"agree": 1, "disagree": 0}, "mean_difference": 0.01, "mean_absolute_difference_as_percent_of_the_mean_size": 0.0, "mean_absolute_difference_in_changes_between_members_as_percent_of_their_mean_size": 0.0}}}, {"quantity": "shift from free SiMe3Cl's C bonded to 3 H and Si, in eV", "methods_and_checks": ["Plane-wave PAW DFT in VASP 6.6.1, as the difference of total energies with and without a core hole, corrected on a surface for the hole's periodic images. Each functional takes the same structure, which r²SCAN+rVV10 in our DFT code relaxed, mostly from a learned potential's proposal. Each element's binding energies are tied to one measured line, so the functionals' agreement on their size shows little, and it's their changes between members that test them. The runs have a frozen core, and on our test molecules r²SCAN's 2p shifts of Al, Si, P and S were on average 6 to 7% larger than all-electron PySCF's, by up to 0.6 eV, and some metals' were off by as large a share or more. A small shift whose initial- and final-state parts nearly cancel can be off by a larger one. A member with unlike atoms of an element gives the sort that its note names. Unless the quantity names an element, that atom can be of another element from one member to the next, as the one that binds comes first. Outside metals each face has its own zero, its vacuum level, so a change of binding energy between faces includes that of their potentials, and spectra wouldn't show it as it stands. Members can differ in their site and coverage, and their own records have the known errors."], "members": [{"member": "bare amorphous Al₂O₃", "note": "1s of C in C3H9Si, bonded to 3 H and Si; counted from free SiMe3Cl's C bonded to 3 H and Si; its sort is unchecked against measurements", "r²SCAN": -0.51, "HSE06": -0.5, "PBEsol": -0.55}, {"member": "amorphous Al₂O₃ with 7.2 OH per nm²", "note": "1s of C in C3H9Si, bonded to 3 H and Si; counted from free SiMe3Cl's C bonded to 3 H and Si; its sort is unchecked against measurements", "r²SCAN": -0.99, "HSE06": -0.98, "PBEsol": -1.02}], "agreement": {"margin": 0.1, "all methods": {"on_each_member's_sign": {"agree": 2, "disagree": 0}, "on_each_pair's_order": {"agree": 1, "disagree": 0}}, "HSE06 against r²SCAN": {"on_each_member's_sign": {"agree": 2, "disagree": 0}, "on_each_pair's_order": {"agree": 1, "disagree": 0}, "mean_difference": 0.01, "mean_absolute_difference_as_percent_of_the_mean_size": 1.3, "mean_absolute_difference_in_changes_between_members_as_percent_of_their_mean_size": 0.0}, "PBEsol against r²SCAN": {"on_each_member's_sign": {"agree": 2, "disagree": 0}, "on_each_pair's_order": {"agree": 1, "disagree": 0}, "mean_difference": -0.035, "mean_absolute_difference_as_percent_of_the_mean_size": 4.7, "mean_absolute_difference_in_changes_between_members_as_percent_of_their_mean_size": 2.1}}}, {"quantity": "shift from the substrate's own line, of a surface atom that the species has changed, in eV", "methods_and_checks": ["Plane-wave PAW DFT in VASP 6.6.1, as the difference of total energies with and without a core hole, corrected on a surface for the hole's periodic images. Each functional takes the same structure, which r²SCAN+rVV10 in our DFT code relaxed, mostly from a learned potential's proposal. Each element's binding energies are tied to one measured line, so the functionals' agreement on their size shows little, and it's their changes between members that test them. The runs have a frozen core, and on our test molecules r²SCAN's 2p shifts of Al, Si, P and S were on average 6 to 7% larger than all-electron PySCF's, by up to 0.6 eV, and some metals' were off by as large a share or more. A small shift whose initial- and final-state parts nearly cancel can be off by a larger one. A member with unlike atoms of an element gives the sort that its note names. Unless the quantity names an element, that atom can be of another element from one member to the next, as the one that binds comes first. Outside metals each face has its own zero, its vacuum level, so a change of binding energy between faces includes that of their potentials, and spectra wouldn't show it as it stands. Members can differ in their site and coverage, and their own records have the known errors."], "members": [{"member": "bare amorphous Al₂O₃", "note": "1s of surface O bonded to 2 Al, and to Si of the species; its sort is unchecked against measurements", "r²SCAN": 0.87, "HSE06": 0.87, "PBEsol": 0.84}, {"member": "amorphous Al₂O₃ with 7.2 OH per nm²", "note": "1s of surface O bonded to Al, and to Si of the species; its sort is unchecked against measurements", "r²SCAN": 0.02, "HSE06": -0.01, "PBEsol": 0.04}], "agreement": {"margin": 0.1, "all methods": {"on_each_member's_sign": {"agree": 1, "disagree": 0, "too_close_to_tell": 1}, "on_each_pair's_order": {"agree": 1, "disagree": 0}}, "HSE06 against r²SCAN": {"on_each_member's_sign": {"agree": 1, "disagree": 0, "too_close_to_tell": 1}, "on_each_pair's_order": {"agree": 1, "disagree": 0}, "mean_difference": -0.015, "mean_absolute_difference_as_percent_of_the_mean_size": 3.4, "mean_absolute_difference_in_changes_between_members_as_percent_of_their_mean_size": 3.5}, "PBEsol against r²SCAN": {"on_each_member's_sign": {"agree": 1, "disagree": 0, "too_close_to_tell": 1}, "on_each_pair's_order": {"agree": 1, "disagree": 0}, "mean_difference": -0.005, "mean_absolute_difference_as_percent_of_the_mean_size": 5.6, "mean_absolute_difference_in_changes_between_members_as_percent_of_their_mean_size": 5.9}}}]}